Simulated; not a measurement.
{"formula": "Ga5Sn2", "space_group": "C2/m", "property": "plasma frequency and Fermi velocity", "method": {"name": "r²SCAN", "program": "The DFT code and BoltzTraP2 26.3.1", "known_error": "In our tests on 28 metals, its plasma frequencies missed the measured ones by 13% in the median and were mostly too high, most of all in the magnets Fe and FeSn, at 1.7 and 2.6 times the measured."}, "notes": ["BoltzTraP2 interpolated the bands from 8341 irreducible k-points. The sums over the Fermi surface are at 300 K, without spin–orbit coupling. The plasma frequency is Drude's, unscreened. All electrons are taken to have one mean free path λ, which isn't calculated. Correlations that make electrons heavier are left out.", "The remaining notes are on the crystal's structure and ground state.", "r²SCAN puts grey tin, the reference for Sn, about 0.1 eV per atom too far below white tin, the metal (against the real difference in Mehl et al., arXiv:2010.07168). So a metal's formation energy can be about 0.1 eV too high for each Sn atom, as our fit to measured intermetallics also finds, with a wide scatter. That changes its energy above the hull only where elemental Sn is a competing phase."], "caution": "The crystal's structure or ground state is in some doubt; see the notes after the results.", "structure": {"cell": {"a": 12.438, "b": 4.078, "c": 7.635, "beta": 128.19}, "sites": [["Ga", "2a", 0, 0, 0], ["Ga", "4i", 0.1291, 0, 0.6349], ["Ga", "4i", 0.2307, 0, 0.09], ["Sn", "4i", 0.3756, 0, 0.6569]], "relaxed_in": "r²SCAN", "starting_structure": "a calculated one from the Alexandria database"}, "values": {"plasma_frequency_eV": 7.15, "rms_fermi_velocity_1e5_m_per_s": 10.9, "resistivity_times_mean_free_path_1e-16_ohm_m2": 11.2, "lowest_plasma_frequency_eV": 4.5, "highest_plasma_frequency_eV": 8.29, "resistivity_times_mean_free_path_along_best_axis_1e-16_ohm_m2": 8.55, "resistivity_times_mean_free_path_along_worst_axis_1e-16_ohm_m2": 23.9}, "ground_state": {"method": "r²SCAN", "program": "dft", "energy_above_hull_meV_per_atom": 114, "magnetic_order": "none"}, "notes_on_the_results": {"notes": ["The plasma frequency is 8.29 eV along b, 8.01 at 18° from the normal to the ab plane and 4.50 at 18° from a, with a root mean square of 7.15. On their own k-mesh, these sums have 0.36 states per eV and atom at the Fermi level.", "The resistivity times λ is 8.55 × 10⁻¹⁶ Ω m² along b, 9.10 at 18° from the normal to the ab plane and 23.9 at 18° from a, with a harmonic mean of 11.2.", "The remaining notes are on the crystal's structure and ground state.", "The crystal's relaxation moved far from the starting structure."]}, "run_times": {"this_property": ["r²SCAN single point with band energies, 13 runs (7 atoms, 288 k-points): from 8 s (bands at 137 k-points) to 32 s (bands at 2,086 k-points) on 16 vCPUs, summing to 4.4 min.", "BoltzTraP2, band interpolation and Boltzmann transport, 4 runs (7 atoms): from 12 s (6 bands, 137 irreducible k-points) to 49 s (7 bands, 2,944 irreducible k-points) on 4 vCPUs (AMD EPYC), summing to 87 s.", "BoltzTraP2, band interpolation and Boltzmann transport (7 atoms, 7 bands, 8,341 irreducible k-points): 3.2 min on 32 vCPUs (Intel Xeon).", "Together these used 3.0 vCPU-hours."]}}